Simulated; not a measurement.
{"formula": "KFeCl2F", "space_group": "P4/mmm", "property": "magnetic ordering temperature, exchange couplings and magnons", "method": {"name": "r²SCAN+U (U = 2.5 eV on Fe) fit to collinear orders' energies, with a classical Monte Carlo", "program": "The DFT code and UppASD 6.0.2", "known_error": "On oxides and fluorides with a U it was mostly too low, and came within a quarter of the measured ordering temperature for 7 of 9 in our first test but only 1 of 11 in a second, where it gave 0.1 to 2 times the measured one, and it was far too high for a ferromagnetic iodide."}, "notes": ["The couplings are from the energies of collinear orders, with the relaxed crystal held. 16 runs were made, in cells of up to 20 atoms. The k-meshes have 24 to 75 points.", "The magnons are from linear spin-wave theory without anisotropy.", "The Curie–Weiss temperature is much rougher than an ordering temperature, and can have the wrong sign where couplings compete.", "A coupling's neighbours are the number of such pairs that an atom of its first site has, on average.", "With the same couplings, quantum spins S would have mean-field and Curie–Weiss temperatures (S + 1)/S times as large as these classical ones.", "With a U the couplings and magnons may still be too strong. Classical spins order too low, which can hide that in the temperature.", "The remaining notes are on the crystal's structure and ground state.", "In our tests on five chlorides and bromides, the gap in r²SCAN with a U was up to 1.5 eV too narrow. We have tested no fluoride, whose gap may be several eV too narrow.", "r²SCAN+U can choose the wrong magnetic order, or give one to a crystal that really has none."], "structure": {"cell": {"a": 5.097, "c": 3.967}, "sites": [["K", "1a", 0, 0, 0], ["Fe", "1d", 0.5, 0.5, 0.5], ["Cl", "2e", 0, 0.5, 0.5], ["F", "1c", 0.5, 0.5, 0]], "relaxed_in": "r²SCAN+U (U = 2.5 eV on Fe)", "starting_structure": "a calculated one from the Alexandria database"}, "values": {"neel_temperature_K": 142, "mean_field_temperature_K": 200, "curie_weiss_temperature_K": -223, "model_keeps_the_order": true, "magnon_bandwidth_meV": 26, "fastest_magnon_speed_km_per_s": 11, "slowest_magnon_speed_km_per_s": 9.0, "mean_spins_with_what_they_induce_μB": {"Fe": 4.0}, "chief_couplings": [{"pair": "Fe–Fe", "distance_Å": 3.97, "neighbours": 2, "spins": "opposed", "J_meV": -9.3}, {"pair": "Fe–Fe", "distance_Å": 5.1, "neighbours": 4, "spins": "opposed", "J_meV": -9.0}, {"pair": "Fe–Fe", "distance_Å": 6.46, "neighbours": 8, "spins": "parallel", "J_meV": -0.23}, {"pair": "Fe–Fe", "distance_Å": 7.21, "neighbours": 4, "spins": "parallel", "J_meV": -0.25}, {"pair": "Fe–Fe", "distance_Å": 7.93, "neighbours": 2, "spins": "parallel", "J_meV": -0.04}]}, "ground_state": {"method": "r²SCAN+U", "program": "dft", "energy_above_hull_meV_per_atom": 0, "magnetic_order": "antiferromagnetic"}, "notes_on_the_results": {"notes": ["They are fitted to E = −Σ J e·e over pairs of unit vectors, so a positive J favours parallel spins. There are 5 couplings, out to 7.9 Å, which take in those of longer bonds. The fit misses the energies by 0.02 meV per spin, where those energies span 55 meV per spin.", "All of one atom's couplings add up to: Fe +51.7 meV. In such a sum each counts as positive where it favours this order. In the model, parallel spins lie 55 meV per spin above this order, with the structure held.", "In the model this order is stable against every small turn, so no spiral, canting or other order lies lower."]}, "run_times": {"this_property": ["r²SCAN+U single point, 16 runs (spin-polarised): from 11 s (10 atoms, 75 k-points) to 37 s (20 atoms, 32 k-points) on 4 vCPUs (Intel Xeon), summing to 5.5 min.", "UppASD, classical Heisenberg Monte Carlo temperature scan with the model's ground state and spin waves (2 spins and 20 couplings per cell, supercells of some thousands of spins): 19 s on 16 vCPUs (Intel Xeon).", "Together these used 27 vCPU-minutes."]}}